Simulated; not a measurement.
{"formula": "CaMn2F6", "space_group": "P4_2/mnm", "property": "magnetocrystalline anisotropy and orbital moments", "method": {"name": "r²SCAN with spin–orbit coupling, in the projected form, by second variation, without the spins' canting", "program": "dft", "known_error": "On insulators with first-row d³ or high-spin d⁵ ions in our tests, it missed the measured anisotropy by up to 0.35 meV per magnetic atom. On eight of those in the DFT code, second variation missed by up to 0.13 meV, which was half of that crystal's measured value, and gave the wrong sign for one with a tiny anisotropy. r²SCAN has no unique form for spins that can tilt. On 60 random magnets with small cells, in the DFT code but with older PAW data and coarser k-meshes, the spin–orbit part in its multicollinear form, which we trust less, differed from the projected form's by a median of 21%, and had the other sign for 6."}, "notes": ["Spin–orbit coupling is added to the collinear state by second variation. In r²SCAN the spin moments within atomic spheres are Mn ±4.25 μB. This calculation leaves out the U, so its moments and gap differ from the ground state's. Without spin–orbit coupling, and on a rough k-mesh, the gap is about 3.5 eV.", "The anisotropy is for 0 K, and includes the dipolar energy. We haven't tested the orbital moments against measurements.", "The remaining notes are on the crystal's structure and ground state.", "In our tests on five chlorides and bromides, the gap in r²SCAN with a U was up to 1.5 eV too narrow. We have tested no fluoride, whose gap may be several eV too narrow.", "r²SCAN+U can choose the wrong magnetic order, or give one to a crystal that really has none."], "caution": "Some of these results are doubtful; see the notes after them.", "structure": {"cell": {"a": 4.986, "c": 10.163}, "sites": [["Ca", "2a", 0, 0, 0], ["Mn", "4e", 0, 0, 0.3328], ["F", "4f", 0.3154, 0.3154, 0], ["F", "8j", 0.3001, 0.3001, 0.3259]], "relaxed_in": "r²SCAN+U (U = 1.7 eV on Mn)", "starting_structure": "a calculated one from the Alexandria database"}, "values": {"anisotropy_constant_MJ_per_m3": -0.068, "anisotropy_energy_meV_per_magnetic_atom": -0.027, "easy_plane_at_right_angles_to": "c", "direction_is_clear_of_the_known_error": false, "orbital_moments_μB": {"spins along c": {"Mn": 0.002}, "spins along a": {"Mn": 0.002}}}, "ground_state": {"method": "r²SCAN+U", "program": "dft", "energy_above_hull_meV_per_atom": 32, "magnetic_order": "antiferromagnetic"}, "notes_on_the_results": {"notes": ["In the calculated order, spins are opposed in all of the Mn–Mn pairs at 3.40 Å and in all at 3.91 Å. The real crystal's pattern can be another.", "The spins come out lying in the plane at right angles to c. Along c they cost 0.0268 meV per magnetic atom more, so K = −0.068 MJ/m³. K is less than semilocal functionals usually miss by in an insulator, so which direction is easier isn't settled.", "In meV per magnetic atom, the energy along a less that along c is made of +0.0004 from spin–orbit coupling in second variation and −0.0272 from the dipolar fields between the atoms (without a sample's shape). Half the change in each element's spin–orbit energy is Ca +0.0000, Mn +0.0038, F −0.0033. That splits what two elements cause together equally between them, and would add up to the first part if second order were exact.", "Orbital moments are means over a site's atoms, projected on orthogonalised (Löwdin) atomic orbitals, in second variation, and positive where parallel to the atom's spin.", "The dipolar part is summed over the spin density of the run without spin–orbit coupling. It leaves out each atom's field on itself, taking an atom to be all the points that lie nearest to it. With touching spheres as the atoms, it would be −0.0337 meV per magnetic atom, in place of −0.0272.", "In its projected form, r²SCAN sees the spin density only along the direction that is being tested, so a tilt of the spins away from that direction has no exchange field. Symmetry lets the spins cant when they lie along some of these directions. The projected form leaves out the energy of that canting, which can exceed the whole anisotropy, and reverse its sign. Second variation in the multicollinear form, which includes canting but can also give an ion a false anisotropy, above all one of spin ½, would make the whole energy along a less that along c −0.0217 meV per magnetic atom, in place of −0.0268.", "By the DFT code's own check, second variation's spin–orbit part may be off even in sign, through terms of higher order in the coupling or too coarse a k-mesh.", "The finest k-mesh has 600 points, with a smearing of 0.05 eV. The directions are compared by their free energies at that smearing. The PAW data and the cutoff, of 627 eV, are the defaults of the DFT code."]}, "run_times": {"this_property": ["r²SCAN single point (18 atoms, 75 k-points, spin-polarised): 14 s on 4 vCPUs (Intel Xeon).", "NumPy and SciPy, dipolar sum over the spin density: 10 s on 4 vCPUs (Intel Xeon).", "r²SCAN single point with force-theorem magnetic anisotropy, continued from the converged state, 2 runs (18 atoms, 75 k-points, 600-point k-mesh for the non-self-consistent bands, spin-polarised): 2.6 to 3.0 min each on 4 vCPUs (Intel Xeon).", "Together these used 24 vCPU-minutes."]}}